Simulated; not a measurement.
{"film": "Ni2Si", "face": "δ-Ni₂Si(100)", "precursor": "NiCp(NO)", "co_reactants": ["SiCl4", "H2"], "abbreviations": {"CpH": "cyclopentadiene, C5H6", "Cp": "cyclopentadienyl, C5H5"}, "about": "A calculated cycle of thermal atomic layer deposition (ALD), in growth on one face of the film itself, so it says nothing of nucleation on another material. Its values are calculated, and use a measurement only where they say so. The precursor and the process may never have been tried, and volatility wasn't calculated. * marks an adsorbed species, (g) a gas and (s) a solid. Formulas show which atoms are joined, and no multiple bonds.", "caveat": "In rev-vdW-DF2's tests of this slab with Cl, CO and an adatom, a finer k-mesh than the energies' moved an energy of adsorption by up to 0.007 eV (0.5%), a wider cell (where the site was the same) by 0.009 eV (0.7%), and more held layers by 0.07 eV (5.0%), where the percentages are of those energies' mean size. The film is taken to be this form of the crystal, though it may grow in another, or be amorphous.", "series": ["Thermal ALD on δ-Ni₂Si(100) with SiCl4 and then H2, in which the metal's precursor changes", "Thermal ALD on δ-Ni₂Si(100) from NiCp(NO), in which the co-reactant changes", "Thermal ALD from NiCp(NO) and SiCl4 and then H2, in which the film or its face changes"], "conditions": "NiCp(NO) at 10 Pa for 2 s, then SiCl4 at 100 Pa for 10 s, then H2 at 100 Pa for 10 s, each followed by 5 s in vacuum.", "method": {"slab": "The slab was cut from the crystal at rev-vdW-DF2's lattice (a = 5.016, b = 3.715, c = 7.040 Å), and is 6.9 Å thick, with its lowest 44% of atoms held and Ni outermost. In rev-vdW-DF2 it had the lowest surface energy, by only 1 to 3%, of 57 endings of 9 low-index faces that aren't polar, each in its smallest cell, at chemical potentials midway between those of the film's equilibria with its two neighbouring solids.", "dft": "Plane-wave PAW DFT in our DFT code. Each adsorbed fragment and each step was calculated alone on a slab about 11 to 14 Å wide. Learned potentials proposed poses and paths, and rev-vdW-DF2 gave the structures and the adsorbates' harmonic vibrations. r²SCAN+rVV10, optB88-vdW and RPBE are single points on those. optB88-vdW is close kin to rev-vdW-DF2, so their agreement shows little. RPBE has no dispersion, and can leave a molecule unbound on those structures, which acts as a false barrier to its landing, so its kinetics means little for bulky precursors.", "network": "The steps were listed by rule: the loss of each ligand, the scissions of small fragments, chosen transfers of H and of ligands, and the ways to volatile products. A step outside that list may be faster. A metal complex or silane that any of our cycles doses is taken only in the pose in which it lands, even where a step makes it on the face. Some have a form that is lower by 0.2 to about 2 eV, so such a step can be far too slow. A larger ligand breaks down only by the one or two routes that a rough search with the learned potential PET-MAD found easiest, and takes H in one order. That choice matters: for one Ru precursor, adding other cycles' carbon fragments cut the growth 7 to 600 times, and the precursor's own deposition thousands of times.", "rates": "Harmonic transition-state theory, on the adsorbates' own modes less a saddle's lowest, with those under 50 cm⁻¹ raised to that, and ideal gases with their full entropy. There's no tunnelling, and equivalent paths count once. Diffusion and a molecule's landing in its adsorbed state are assumed to have no barrier. An atom joins or leaves a solid, with no barrier, as a bare adatom. On a flat face a lone one usually lies well above the solid, so the last ligand may leave more easily at a real step or island. A metal atom can also do so with one of the face's O, as at a kink, and in a further run with one halogen. Either can give etching, which may or may not be real. Where DFT's layers of a compound film's own elements, or of Al or Zn, gather into islands, atoms also pass straight between those and the solids, which can speed etching as well as growth, though a step's values are a lone adatom's. Other atoms first have to leave theirs.", "simulation": "Our own mean-field rate equations, with 15 sites a nm² and nothing fitted to measurements, ran from the clean face for up to 100 cycles. Residues can go on building up for thousands, so even a growth that isn't marked as still changing may later fall, or stop. By-products never return, one with a metal, Si or B but no C or H leaves no faster than its vapour pressure in that functional allows (where it isn't also a reactant, and the calculated solids and 100 Pa of O2 can make it up; RPBE's is often many powers of ten above the others', and can give false etching), and the face keeps its structure. In a cycle, residues stay on top and block the face, and a solid that their chemical potentials favour is only noted. The precursor was also run by itself, on the steps that all its cycles on this face share, and once more with its metal's carbides, nitrides, oxides and phosphides free to grow and one atomic layer of the film within reach. Any carbon of its own can also become graphite, with no barrier, in a third such run, and in no other. In those three its own O, and its N except on a nitride, are crowded as its other fragments are. No other solid has a surface of its own, so the model can miss the growth of an oxide that ends a real window. The cycles ended sooner only where they repeated exactly, or were very slow to integrate. Any others are marked as still changing if their deposit varied by over 5% plus 0.005 atoms a nm² in the last 30, unless they swing. A swing's mean can depend on the time steps. The metal and each calculated compound of the film's two elements can grow, with no barrier to nucleation or to mixing, though a bare metal atom reaches a compound only through its pure solid, and one atomic layer of the earlier film can react in each cycle, or in the whole of a reactant's run by itself. Many windows rest on that depth. Si or B that nothing takes up stays adsorbed, so its dose limits itself by assumption. Bare foreign adatoms that are under 1e-20 a site name no solid, unless the face also holds islands of them, or bare carbon chains.", "crowding": "A fragment's binding weakens as in DFT's layers of it, or of one with the same two or more atoms other than H, and steeply beyond the densest, which a small cell can make too sharp for a large ligand. Any other, and NH3, is raised by the layer's spreading pressure times its van der Waals footprint, and if it's volatile by at most its binding. Any attraction in DFT's layers is left out, unless single atoms gather into islands. A gas with a calculated vapour pressure counts as volatile above 1e-4 Pa, a sharp switch that can itself start or stop the growth. Only this cycle's own layers lend their curves, so another cycle on this face may crowd the same fragment differently. A molecule that may lie on top of the layer takes almost no room, so one that evaporates slowly can pile up past a layer. A metal complex's saddle is raised as its reactants are, and any other by the mean of its two sides. There are no hydrogen bonds between unlike species, so NH3 and H2O are hindered too much. In 5678 of our rev-vdW-DF2 calculations of a fragment or a saddle in a layer of another, made after this rule was chosen, the mean rise was 0.52 eV, and 0.80 eV by this rule, whose mean error was 0.50 eV (77% of the rises' mean size). 40% of those layers were of O, CO, Cl or F, and 75% on pure metals. A full layer can jam, since a step's products need their whole size in it, which can give a false lack of growth. Growth can be very sensitive to those sizes: making one residue 7% smaller cut one cycle's a hundredfold, and giving fragments that differ only in H their own sizes, in place of one, moved some onsets by over 200 K, in several functionals alike. The model also assumes that H crowds only H, that bare metal atoms crowd only each other, that a co-reactant's own O, N, halogen, Si, B, Al or Zn species crowd only each other (but for O beside a halide or oxide precursor), and that all the rest crowd each other. In DFT's layers those groups do crowd each other. The assumption stands in for a real layer's defects and for reactions on top of it, so the groups' amounts can add up to more than a real face holds. One further run has a single group. Where a layer was calculated in two cells, and its lone fragment binds more strongly in the wider one than in the narrower, that gain counts as part of the crowding here, also for the fragments that take its curve, and so isn't in the printed steps."}, "checks_against_measurements": ["This model missed our pass mark against published processes (70% of each outcome right, and temperatures within 50 K, better than guessing their median and 75% in order). So did an earlier version, whose cases guided its changes. It ran at its own doses, on flat faces, and is fitted to no case, but wasn't built blind to any. Growth counted, self-limited or not, at any temperature that the paper tried, unless one foreign solid stayed favoured. The figures are rev-vdW-DF2's. Its new cases are too few for a pass. Of 6 processes that grew the metal, it grew it in 3, but all of those are just old cases with one more dose. In 6 that grew an oxide or a nitride, it grew no metal, but nothing else either. For 7 precursors, its temperatures of decomposition were a mean 219 K from the published ones (42% of the absolute temperature; +162 K with its sign), or 120 K (23%; +40 K) if their carbon can become graphite, against 85 K for guessing their median. Many of the published ones are only upper bounds, and one is disputed. On the old cases, which are no test of the changes, it grew the metal in 19 of the 24 that did (RPBE in 4, and rev-vdW-DF2 in 2 if every adsorbate crowds every other), and wrongly in 3 of the 11 that didn't. It was off by 78 K (16%; +58 K) in 18 lowest reported temperatures of growth, against 47 K for guessing, and by 267 K (50%; +255 K) in 8 of decomposition, or 126 K (24%; +37 K) with graphite, against 86 K. Temperatures outside 50 to 650 °C count as those ends, and without graphite 9 of the 15 precursors didn't decompose below 650 °C. Most of the processes that grew the metal burn the ligands of Ru, Rh or Ir, and none confirms the model's growth from a chloride, or of a silicide or an aluminide.", "Against the tabulated enthalpies of 26 whole reactions of 12 precursors (halides, carbonyls and RuO₄), for each molecule of precursor, the mean absolute error was 1.57 eV (47% of the mean size) in rev-vdW-DF2, 1.59 (47%) in r²SCAN+rVV10, 1.94 (57%) in optB88-vdW and 1.76 (52%) in RPBE. Every one was too far uphill in every method, so the methods' spread doesn't show this error. VASP repeated three of them in all but RPBE, and was a further 0.05 to 0.36 eV uphill (2% to 13% of the error). In rev-vdW-DF2, 93 differences between them of over 0.3 eV (5.1 on average) were 15% off, and 95% had the right sign. So rev-vdW-DF2 missed our pass mark (0.5 eV and 15%). For 3 that burn two precursors' ligands, the mean absolute error was 5.53 eV (8.9% of the mean size) in rev-vdW-DF2, 4.46 (7.1%) in r²SCAN+rVV10, 5.67 (9.1%) in optB88-vdW and 4.88 (7.8%) in RPBE. So rev-vdW-DF2 missed our pass mark (the same).", "Against 15 barriers of small molecules on Ru, Rh, Ir and NiAl, derived from measurements (three are those of functionals that match molecular beams, one of them RPBE), the mean absolute error was 0.41 eV (46% of the mean size) in rev-vdW-DF2, 0.50 (55%) in r²SCAN+rVV10, 0.35 (39%) in optB88-vdW and 0.16 (18%) in RPBE. On average rev-vdW-DF2 put the 7 from the gas 0.56 eV (77%) too low, the 5 splittings on the surface 0.29 eV (31%) too low and the 3 recombinations 0.28 eV (22%) too high. In rev-vdW-DF2, 29 differences between them of over 0.2 eV (0.87 on average) were 58% off, and 86% had the right sign. So rev-vdW-DF2 missed our pass mark (0.2 eV and 25%, with differences under 50% off and 85% right in sign). RPBE met it. Trends between faces are barely tested. No measured case had a halogen, a precursor or a large ligand, or was on Mo or a silicide.", "Against 9 binding energies of H, O and small molecules on Ru, Rh and Ir, derived from measurements, the mean absolute error was 0.33 eV (29% of the mean size) in rev-vdW-DF2, 0.49 (43%) in r²SCAN+rVV10, 0.33 (29%) in optB88-vdW and 0.29 (25%) in RPBE. In rev-vdW-DF2, all of them were too strong. RPBE's error is mostly that of NH₃ and two alkanes, which it binds too weakly or not at all. In rev-vdW-DF2, 7 differences between them of over 0.2 eV (0.61 on average) were 25% off, and 100% had the right sign. So rev-vdW-DF2 missed our pass mark (0.2 eV and 25%, with differences under 50% off and 85% right in sign). Trends between faces are barely tested. No measured case had a halogen, a precursor or a large ligand, or was on Mo or a compound."], "this_network": {"fragments": 95, "steps": {"with a saddle": 135, "with no saddle on their lowest proposed path": 2, "dropped, since a fragment of theirs falls apart by itself": 1}, "layers": 24}, "how_steps_are_given": "Each functional's list is the reaction energy and the barrier (electronic, in eV), and log10 of the rate constant per second at 200, 300 and 400 °C. All are for the bare face, and count from reactants that lie apart, so crowding changes them. A rate is the constant times each reactant's coverage, and a landing's is for one site at its dose's pressure. The bonds and the prefactor are rev-vdW-DF2's, and the prefactor goes with the electronic barrier at 300 °C. The lists of fastest steps rank only scissions, chosen transfers and desorption, and not additions or most other reverse steps, which may be faster.", "cycle": {"simulation": "rev-vdW-DF2's at 275 °C", "outcome": "self-limited growth", "its last cycle's balance for each Ni atom, to two figures, without traces but with side reactions, which an endless supply of gas can make huge": "NiCp(NO)(g) + 0.34 SiCl4(g) + 1.2 H2(g) → 0.29 Ni3Si(s) + 0.99 CpH(g) + NO(g) + 1.4 HCl(g)", "route": "One closed route along that cycle's net flows, for one unit of Ni3Si. Others run beside it, so its net reaction needn't be the balance.", "net": {"reaction": "3 NiCp(NO)(g) + SiCl4(g) + 7/2 H2(g) → Ni3Si(s) + 3 CpH(g) + 3 NO(g) + 4 HCl(g)", "electronic energy, and free energy at 200, 300 and 400 °C with each gas at 1 bar, in eV": {"rev-vdW-DF2": [4.21, 2.07, 1.62, 1.17], "r²SCAN+rVV10": [3.85, 1.71, 1.26, 0.81], "optB88-vdW": [4.35, 2.21, 1.76, 1.31], "RPBE": [4.03, 1.89, 1.43, 0.99]}, "agreement": "The functionals agree on the sign at 300 °C, where they differ by up to 0.50 eV, or 33% of its mean size.", "by_other_methods": {"about": "Enthalpy at 298 K, partly from measurement. The gases and the solid's free atoms are in each method, in Gaussians, with rev-vdW-DF2's vibrations. The atoms condense by their elements' measured enthalpies of sublimation (CRC Handbook, 2000), and a compound forms from its elements in rev-vdW-DF2. It has no spin–orbit coupling, whose lowering of a heavy atom would put deposition further downhill. No rate or simulation uses it. Against the tabulated enthalpies of 12 reductions of gaseous halides and oxides by H₂, the mean absolute error was 0.46 eV (20% of the mean size) in ωB97M-V, 0.55 (23%) in ωB97M(2) and 0.35 (15%) in CCSD(T). So ωB97M-V missed our pass mark (0.5 eV and 15%). On the 26 reactions by which the slabs' methods were checked, the mean absolute error was 0.72 eV (21% of the mean size) in ωB97M-V, 0.85 (25%) in ωB97M(2) and 0.32 (9.4%) in CCSD(T). On the 3 that burn ligands, the mean absolute error was 1.68 eV (2.7% of the mean size) in ωB97M-V, 1.68 (2.7%) in ωB97M(2) and 0.32 (2.1%) in CCSD(T) (on the 1 that gave a value). No scored case had Rh or Ir. The double hybrid ωB97M(2) can break down on Ni and Co complexes: it gives 4.0 eV for Ni(CO)4 → Ni + 4 CO, over twice CCSD(T)'s 1.9. No scored case had Co.", "enthalpy_at_25_°C_eV": {"CCSD(T)": 3.52, "ωB97M-V": -0.48, "ωB97M(2)": 4.93}}}, "doses": [{"dose": "NiCp(NO)", "sum": "3 NiCp(NO)(g) → 3 Ni* + 2 CpH(g) + cyclo[CCCHCHCH]* + 3 NO(g)", "steps": [{"step": "NiCp(NO)(g) → NiCp(NO)*", "times": "3", "rev-vdW-DF2": [-2.93, 0.0, 3.8, 3.8, 3.7], "r²SCAN+rVV10": [-3.27, 0.0, 3.8, 3.8, 3.7], "optB88-vdW": [-2.87, 0.0, 3.8, 3.8, 3.7], "RPBE": [-1.34, 0.0, 3.8, 3.8, 3.7]}, {"step": "NiCp(NO)* → Ni(cyclo[CCHCHCHCH])(NO)* + H*", "rev-vdW-DF2": [0.84, 1.07, 4.0, 5.7, 6.9], "r²SCAN+rVV10": [0.9, 1.05, 4.2, 5.9, 7.1], "optB88-vdW": [0.91, 1.21, 2.6, 4.5, 5.9], "RPBE": [0.86, 1.22, 2.5, 4.4, 5.8], "bonds_at_the_saddle": "C–H 1.90 Å", "log10_prefactor": 15.1}, {"step": "Ni(cyclo[CCHCHCHCH])(NO)* → Ni(NO)* + cyclo[CCHCHCHCH]*", "rev-vdW-DF2": [0.06, 0.6, 6.7, 7.8, 8.6], "r²SCAN+rVV10": [-0.05, 0.57, 7.1, 8.1, 8.8], "optB88-vdW": [0.09, 0.65, 6.2, 7.4, 8.2], "RPBE": [-0.16, 0.57, 7.0, 8.0, 8.8], "bonds_at_the_saddle": "Ni–C 2.66 Å", "log10_prefactor": 13.1}, {"step": "cyclo[CCHCHCHCH]* → cyclo[CCCHCHCH]* + H*", "rev-vdW-DF2": [0.2, 0.76, 6.9, 8.1, 8.9], "r²SCAN+rVV10": [0.19, 0.83, 6.1, 7.4, 8.3], "optB88-vdW": [0.21, 0.79, 6.6, 7.8, 8.7], "RPBE": [0.29, 0.81, 6.4, 7.7, 8.5], "bonds_at_the_saddle": "C–H 1.85 Å", "log10_prefactor": 14.8}, {"step": "NiCp(NO)* + H* → Ni(NO)* + CpH*", "times": "2", "note": "Its top is the highest of several saddles.", "rev-vdW-DF2": [-0.12, 0.57, 6.6, 7.6, 8.4], "r²SCAN+rVV10": [-0.08, 0.57, 6.6, 7.6, 8.4], "optB88-vdW": [-0.18, 0.62, 6.1, 7.3, 8.1], "RPBE": [-0.39, 0.61, 6.2, 7.4, 8.1], "bonds_at_the_saddle": "Ni–C 2.02 Å, C–H 1.46 Å", "log10_prefactor": 12.7}, {"step": "CpH* → CpH(g)", "times": "2", "rev-vdW-DF2": [2.15, 2.15, -4.3, -0.4, 2.2], "r²SCAN+rVV10": [2.41, 2.41, -7.1, -2.7, 0.3], "optB88-vdW": [2.06, 2.06, -3.3, 0.3, 2.9], "RPBE": [0.99, 0.99, 8.1, 9.8, 10.9], "log10_prefactor": 18.5}, {"step": "Ni(NO)* → Ni* + NO*", "times": "3", "rev-vdW-DF2": [0.09, 0.39, 7.7, 8.4, 8.9], "r²SCAN+rVV10": [0.12, 0.4, 7.7, 8.4, 8.9], "optB88-vdW": [0.09, 0.37, 8.0, 8.7, 9.1], "RPBE": [0.08, 0.5, 6.5, 7.4, 8.1], "bonds_at_the_saddle": "Ni–O 2.51 Å", "log10_prefactor": 11.9}, {"step": "NO* → NO(g)", "times": "3", "rev-vdW-DF2": [2.17, 2.17, -6.6, -2.7, 0.0], "r²SCAN+rVV10": [2.19, 2.19, -6.8, -2.9, -0.2], "optB88-vdW": [2.08, 2.08, -5.6, -1.9, 0.7], "RPBE": [1.77, 1.77, -2.3, 0.8, 3.0], "log10_prefactor": 16.4}]}, {"dose": "SiCl4", "sum": "3 Ni* + SiCl4(g) → 1/12 Ni31Si12(s) + 5/12 NiCl2* + 19/6 Cl*", "steps": [{"step": "SiCl4(g) → SiCl4*", "rev-vdW-DF2": [-0.95, 0.0, 4.8, 4.8, 4.7], "r²SCAN+rVV10": [-1.14, 0.0, 4.8, 4.8, 4.7], "optB88-vdW": [-0.99, 0.0, 4.8, 4.8, 4.7], "RPBE": [0.09, 0.09, 0.0, 0.4, 0.7]}, {"step": "SiCl4* → SiCl3* + Cl*", "rev-vdW-DF2": [-1.15, 0.4, 8.4, 9.1, 9.6], "r²SCAN+rVV10": [-1.18, 0.45, 7.9, 8.7, 9.3], "optB88-vdW": [-1.1, 0.44, 8.0, 8.8, 9.3], "RPBE": [-1.02, 0.5, 7.3, 8.2, 8.8], "bonds_at_the_saddle": "Si–Cl 2.08 Å", "log10_prefactor": 12.6}, {"step": "SiCl3* → SiCl2* + Cl*", "rev-vdW-DF2": [-0.22, 0.22, 10.3, 10.7, 10.9], "r²SCAN+rVV10": [-0.31, 0.11, 11.4, 11.6, 11.7], "optB88-vdW": [-0.08, 0.37, 8.7, 9.3, 9.8], "RPBE": [-0.03, 0.39, 8.4, 9.1, 9.6], "bonds_at_the_saddle": "Si–Cl 2.92 Å", "log10_prefactor": 12.6}, {"step": "SiCl2* → SiCl* + Cl*", "rev-vdW-DF2": [-0.13, 0.1, 11.6, 11.8, 11.9], "r²SCAN+rVV10": [-0.01, 0.17, 10.9, 11.2, 11.4], "optB88-vdW": [-0.16, 0.09, 11.8, 11.9, 12.0], "RPBE": [-0.35, 0.09, 11.7, 11.9, 12.0], "bonds_at_the_saddle": "Si–Cl 2.75 Å", "log10_prefactor": 12.7}, {"step": "SiCl* → Cl* + Si*", "rev-vdW-DF2": [-0.21, 0.32, 8.9, 9.5, 9.9], "r²SCAN+rVV10": [-0.26, 0.32, 9.0, 9.6, 10.0], "optB88-vdW": [-0.17, 0.35, 8.6, 9.2, 9.7], "RPBE": [0.03, 0.52, 6.8, 7.8, 8.4], "bonds_at_the_saddle": "Si–Cl 2.28 Å", "log10_prefactor": 12.3}, {"step": "Ni* + Cl* → NiCl*", "times": "5/12", "rev-vdW-DF2": [-0.12, 0.14, 11.2, 11.5, 11.7], "r²SCAN+rVV10": [-0.23, 0.12, 11.4, 11.7, 11.8], "optB88-vdW": [-0.05, 0.15, 11.1, 11.4, 11.6], "RPBE": [-0.07, 0.14, 11.2, 11.4, 11.6], "bonds_at_the_saddle": "Ni–Cl 3.02 Å", "log10_prefactor": 12.7}, {"step": "NiCl* + Cl* → NiCl2*", "times": "5/12", "rev-vdW-DF2": [0.18, 0.4, 8.7, 9.4, 9.9], "r²SCAN+rVV10": [0.25, 0.47, 7.9, 8.7, 9.4], "optB88-vdW": [0.13, 0.37, 9.0, 9.7, 10.1], "RPBE": [0.12, 0.34, 9.3, 9.9, 10.3], "bonds_at_the_saddle": "Ni–Cl 2.87 Å", "log10_prefactor": 12.9}, {"step": "Ni* → Ni(s)", "times": "31/12", "reaction_energy_eV": {"rev-vdW-DF2": -0.06, "r²SCAN+rVV10": -0.2, "optB88-vdW": -0.02, "RPBE": 0.08}}, {"step": "31/12 Ni(s) + Si* → 1/12 Ni31Si12(s)", "reaction_energy_eV": {"rev-vdW-DF2": -1.26, "r²SCAN+rVV10": -1.31, "optB88-vdW": -1.17, "RPBE": -1.15}}]}, {"dose": "H2", "sum": "1/12 Ni31Si12(s) + 5/12 NiCl2* + cyclo[CCCHCHCH]* + 7/2 H2(g) + 19/6 Cl* → Ni3Si(s) + CpH(g) + 4 HCl(g)", "steps": [{"step": "NiCl2* → NiCl* + Cl*", "times": "5/12", "rev-vdW-DF2": [-0.18, 0.22, 10.5, 10.9, 11.2], "r²SCAN+rVV10": [-0.25, 0.22, 10.4, 10.8, 11.1], "optB88-vdW": [-0.13, 0.24, 10.2, 10.7, 11.0], "RPBE": [-0.12, 0.22, 10.4, 10.8, 11.1], "bonds_at_the_saddle": "Ni–Cl 2.87 Å", "log10_prefactor": 12.8}, {"step": "3/5 Ni31Si12(s) → 31/5 Ni3Si(s) + Si*", "times": "0.1389", "reaction_energy_eV": {"rev-vdW-DF2": 0.75, "r²SCAN+rVV10": 0.75, "optB88-vdW": 0.91, "RPBE": 0.78}}, {"step": "H2(g) → H2*", "times": "7/2", "rev-vdW-DF2": [-0.58, 0.0, 5.8, 5.7, 5.7], "r²SCAN+rVV10": [-0.73, 0.0, 5.8, 5.7, 5.7], "optB88-vdW": [-0.52, 0.0, 5.8, 5.7, 5.7], "RPBE": [-0.37, 0.0, 5.8, 5.7, 5.7]}, {"step": "NiCl* → Ni* + Cl*", "times": "5/12", "rev-vdW-DF2": [0.12, 0.25, 9.9, 10.3, 10.7], "r²SCAN+rVV10": [0.23, 0.35, 8.9, 9.5, 10.0], "optB88-vdW": [0.05, 0.2, 10.4, 10.8, 11.1], "RPBE": [0.07, 0.21, 10.3, 10.7, 11.0], "bonds_at_the_saddle": "Ni–Cl 3.02 Å", "log10_prefactor": 12.6}, {"step": "H2* → 2 H*", "times": "7/2", "rev-vdW-DF2": [0.04, 0.44, 9.3, 10.0, 10.5], "r²SCAN+rVV10": [0.05, 0.41, 9.6, 10.2, 10.7], "optB88-vdW": [0.09, 0.48, 8.9, 9.6, 10.2], "RPBE": [0.01, 0.48, 8.9, 9.7, 10.2], "bonds_at_the_saddle": "H–H 1.59 Å", "log10_prefactor": 13.9}, {"step": "cyclo[CCCHCHCH]* + H* → cyclo[CCHCHCHCH]*", "rev-vdW-DF2": [-0.2, 0.56, 7.6, 8.6, 9.4], "r²SCAN+rVV10": [-0.19, 0.64, 6.7, 7.9, 8.8], "optB88-vdW": [-0.21, 0.58, 7.4, 8.4, 9.2], "RPBE": [-0.29, 0.52, 8.0, 9.0, 9.7], "bonds_at_the_saddle": "C–H 1.85 Å", "log10_prefactor": 13.6}, {"step": "cyclo[CCHCHCHCH]* + H* → (Cp)*", "rev-vdW-DF2": [-0.65, 0.37, 9.1, 9.8, 10.3], "r²SCAN+rVV10": [-0.5, 0.36, 9.2, 9.9, 10.4], "optB88-vdW": [-0.74, 0.37, 9.2, 9.9, 10.4], "RPBE": [-0.62, 0.44, 8.4, 9.2, 9.8], "bonds_at_the_saddle": "C–H 1.82 Å", "log10_prefactor": 13.1}, {"step": "Cl* + H* → HCl*", "times": "4", "rev-vdW-DF2": [1.07, 1.12, 2.1, 4.2, 5.7], "r²SCAN+rVV10": [1.16, 1.21, 1.1, 3.4, 5.0], "optB88-vdW": [1.04, 1.11, 2.3, 4.4, 5.9], "RPBE": [0.94, 1.0, 3.4, 5.3, 6.7], "bonds_at_the_saddle": "Cl–H 1.34 Å", "log10_prefactor": 14.1}, {"step": "HCl* → HCl(g)", "times": "4", "rev-vdW-DF2": [0.49, 0.49, 9.5, 10.2, 10.7], "r²SCAN+rVV10": [0.6, 0.6, 8.3, 9.2, 9.9], "optB88-vdW": [0.49, 0.49, 9.5, 10.2, 10.7], "RPBE": [0.12, 0.12, 13.0, 13.1, 13.1], "log10_prefactor": 14.5}, {"step": "Ni* + (Cp)* → Ni(Cp)*", "rev-vdW-DF2": [-0.34, 0.25, 9.7, 10.2, 10.6], "r²SCAN+rVV10": [-0.47, 0.18, 10.5, 10.9, 11.1], "optB88-vdW": [-0.32, 0.26, 9.6, 10.1, 10.5], "RPBE": [-0.31, 0.23, 9.9, 10.4, 10.8], "bonds_at_the_saddle": "Ni–C 2.86 Å", "log10_prefactor": 12.5}, {"step": "Ni(Cp)* + H* → Ni* + CpH*", "note": "Its top is the highest of several saddles.", "rev-vdW-DF2": [-0.03, 0.63, 6.0, 7.1, 8.0], "r²SCAN+rVV10": [0.05, 0.62, 6.1, 7.2, 8.0], "optB88-vdW": [-0.11, 0.69, 5.4, 6.7, 7.5], "RPBE": [-0.15, 0.68, 5.5, 6.7, 7.6], "bonds_at_the_saddle": "Ni–C 2.01 Å, C–H 1.47 Å", "log10_prefactor": 12.7}, {"step": "CpH* → CpH(g)", "values": "as above"}, {"step": "Ni* → Ni(s)", "times": "5/12", "values": "as above"}, {"step": "3/2 Ni(s) + Si* → 1/2 Ni3Si2(s)", "times": "5/18", "reaction_energy_eV": {"rev-vdW-DF2": -0.82, "r²SCAN+rVV10": -0.9, "optB88-vdW": -0.74, "RPBE": -0.71}}, {"step": "Ni3Si2(s) → Ni3Si(s) + Si*", "times": "0.1389", "reaction_energy_eV": {"rev-vdW-DF2": 0.3, "r²SCAN+rVV10": 0.4, "optB88-vdW": 0.27, "RPBE": 0.22}}]}]}, "competing_reactions": {"fastest_steps_of_each_reactant_and_ligand": {"NiCp(NO)*": [{"step": "NiCp(NO)* → Ni(Cp)* + NO*", "rev-vdW-DF2": [0.0, 0.61, 7.7, 8.8, 9.5], "r²SCAN+rVV10": [-0.01, 0.67, 7.0, 8.2, 9.1], "optB88-vdW": [0.02, 0.6, 7.7, 8.8, 9.6], "RPBE": [-0.16, 0.44, 9.4, 10.2, 10.8], "bonds_at_the_saddle": "Ni–N 3.31 Å", "log10_prefactor": 14.1}, {"step": "NiCp(NO)* + H* → Ni(NO)* + CpH*", "values": "as above"}, {"step": "NiCp(NO)* → Ni(cyclo[CCHCHCHCH])(NO)* + H*", "values": "as above"}, {"step": "NiCp(NO)* → NiCp(NO)(g)", "rev-vdW-DF2": [2.93, 2.93, -13.4, -8.0, -4.2], "r²SCAN+rVV10": [3.27, 3.27, -16.9, -10.9, -6.7], "optB88-vdW": [2.87, 2.87, -12.7, -7.4, -3.8], "RPBE": [1.34, 1.34, 3.6, 6.1, 7.7], "log10_prefactor": 17.8}], "SiCl4*": [{"step": "SiCl4* → SiCl3* + Cl*", "values": "as above"}, {"step": "SiCl4* → SiCl4(g)", "rev-vdW-DF2": [0.95, 0.95, 6.8, 8.4, 9.4], "r²SCAN+rVV10": [1.14, 1.14, 4.7, 6.6, 8.0], "optB88-vdW": [0.99, 0.99, 6.4, 8.0, 9.1], "RPBE": [-0.09, 0.0, 13.0, 13.1, 13.1], "log10_prefactor": 16.7}], "H2*": [{"step": "H2* → 2 H*", "values": "as above"}, {"step": "H2* → H2(g)", "rev-vdW-DF2": [0.58, 0.58, 9.0, 9.9, 10.6], "r²SCAN+rVV10": [0.73, 0.73, 7.4, 8.6, 9.5], "optB88-vdW": [0.52, 0.52, 9.7, 10.5, 11.1], "RPBE": [0.37, 0.37, 11.2, 11.7, 12.1], "log10_prefactor": 15.0}], "(Cp)*": [{"step": "(Cp)* → cyclo[CCHCHCHCH]* + H*", "rev-vdW-DF2": [0.65, 1.02, 2.5, 4.3, 5.6], "r²SCAN+rVV10": [0.5, 0.87, 4.2, 5.7, 6.7], "optB88-vdW": [0.74, 1.11, 1.6, 3.5, 4.9], "RPBE": [0.62, 1.07, 2.0, 3.9, 5.2], "bonds_at_the_saddle": "C–H 1.82 Å", "log10_prefactor": 13.3}, {"step": "(Cp)* → CHCHCHCHCH*", "rev-vdW-DF2": [0.86, 1.07, 1.0, 2.9, 4.3], "r²SCAN+rVV10": [0.86, 1.11, 0.6, 2.6, 4.0], "optB88-vdW": [0.87, 1.1, 0.7, 2.7, 4.1], "RPBE": [0.92, 1.13, 0.4, 2.4, 3.9], "bonds_at_the_saddle": "C–C 2.09 Å", "log10_prefactor": 12.4}], "NO*": [{"step": "NO* → N* + O*", "rev-vdW-DF2": [-1.4, 1.03, 1.5, 3.3, 4.6], "r²SCAN+rVV10": [-1.7, 0.96, 2.2, 3.9, 5.1], "optB88-vdW": [-1.48, 1.02, 1.5, 3.3, 4.6], "RPBE": [-0.91, 1.37, -2.2, 0.3, 2.0], "bonds_at_the_saddle": "N–O 1.53 Å", "log10_prefactor": 12.3}, {"step": "NO* → NO(g)", "values": "as above"}]}, "the_precursor_alone": {"about": "One dose and purge of the precursor on the clean face at 400 °C, in rev-vdW-DF2's simulation.", "gases_given_off_less_taken_up_per_nm2": {"NiCp(NO)(g)": -6.5, "NO(g)": 6.3, "H2(g)": 2.7, "CpH(g)": 2.2, "N2(g)": 0.1, "C2H2(g)": 0.0059}, "left_on_each_nm2": {"cyclo[CCCHCHCH]*": 3.5, "Ni*": 3.3, "cyclo[CH(Si)CHCHCHCH]*": 0.51, "CHCHC*": 0.23, "C2*": 0.22, "O*": 0.2}, "one_of_its_routes": "NiCp(NO)(g) → Ni* + 2/3 CpH(g) + 1/3 cyclo[CCCHCHCH]* + NO(g)", "steps": [{"step": "NiCp(NO)(g) → NiCp(NO)*", "values": "as above"}, {"step": "NiCp(NO)* → Ni(Cp)* + NO*", "times": "1/3", "values": "as above"}, {"step": "Ni(Cp)* → Ni(cyclo[CCHCHCHCH])* + H*", "times": "1/3", "rev-vdW-DF2": [0.58, 0.79, 6.1, 7.2, 8.1], "r²SCAN+rVV10": [0.54, 0.74, 6.5, 7.6, 8.4], "optB88-vdW": [0.72, 0.96, 4.2, 5.8, 6.8], "RPBE": [0.68, 0.96, 4.2, 5.7, 6.8], "bonds_at_the_saddle": "C–H 1.91 Å", "log10_prefactor": 14.2}, {"step": "Ni(cyclo[CCHCHCHCH])* → Ni* + cyclo[CCHCHCHCH]*", "times": "1/3", "rev-vdW-DF2": [0.41, 0.71, 4.7, 6.1, 7.0], "r²SCAN+rVV10": [0.43, 0.78, 4.0, 5.4, 6.5], "optB88-vdW": [0.34, 0.64, 5.4, 6.7, 7.5], "RPBE": [0.25, 0.64, 5.5, 6.7, 7.6], "bonds_at_the_saddle": "Ni–C 3.31 Å", "log10_prefactor": 12.3}, {"step": "cyclo[CCHCHCHCH]* → cyclo[CCCHCHCH]* + H*", "times": "1/3", "values": "as above"}, {"step": "NiCp(NO)* + H* → Ni(NO)* + CpH*", "times": "2/3", "values": "as above"}, {"step": "CpH* → CpH(g)", "times": "2/3", "values": "as above"}, {"step": "Ni(NO)* → Ni* + NO*", "times": "2/3", "values": "as above"}, {"step": "NO* → NO(g)", "values": "as above"}]}, "by_thermodynamics": {"about": "Each reactant's most favourable overall reaction by itself or with the film, whatever its rate, among the calculated solids and this network's gases, by rev-vdW-DF2's free energy at 300 °C.", "NiCp(NO)": {"reaction": "29/4 Ni2Si(s) + NiCp(NO)(g) → 1/2 Ni31Si12(s) + 1/4 Si3N4(s) + 1/2 SiO2(s) + 15/4 C(s) + 5/4 CH4(g)", "electronic energy, and free energy at 200, 300 and 400 °C with each gas at 1 bar, in eV": {"rev-vdW-DF2": [-7.29, -7.07, -7.02, -6.96], "r²SCAN+rVV10": [-7.96, -7.74, -7.69, -7.63], "optB88-vdW": [-7.83, -7.61, -7.56, -7.5], "RPBE": [-5.77, -5.54, -5.49, -5.44]}, "agreement": "The functionals agree on the sign at 300 °C, where they differ by up to 2.20 eV, or 32% of its mean size."}, "SiCl4": "none", "H2": "none"}, "decomposition_in_the_gas": {"method": "Single points in Gaussian bases in our DFT code, on PBE0-D3(BJ) structures, for the single steps that a search with the learned potential OrbMol-v2 found likeliest. Saddles have transition-state theory's rates, and bonds that break without one a ceiling, from rejoining at every collision. The rates are for 10 Pa of the vapour in 100 Pa of N2, and are forward ones alone, so less is lost where the products rejoin. Surfaces, chains and routes of several steps aren't counted, and can be far faster. Against 5 measured rates of silanes' and aluminium alkyls' eliminations at high pressure, the rates were off by a mean factor of 18.1 in ωB97M-V, 19.8 in PBE0-D3(BJ) and 86.0 in r²SCAN-D4. As free-energy barriers, in ωB97M-V, 8 differences between them of over 0.2 eV (0.68 on average) were 29% off, and 100% had the right sign. So ωB97M-V missed our pass mark (tenfold, with differences under 50% off and 85% right in sign). No transition metal's rate was checked, nor the slowing at low pressure. These rates aren't in the simulation.", "NiCp(NO)": {"fastest_at_400_°C": "NiCp(NO) → NiCp + NO", "doubts": ["Some of these results are doubtful; see the notes after them."], "log10 of a ceiling on the calculated channels' forward rate per second at 200, 300 and 400 °C": {"ωB97M-V": [-5.5, -1.3, 1.3], "PBE0-D3(BJ)": [-10.2, -5.0, -1.4], "r²SCAN-D4": [-22.2, -14.8, -9.7], "ωB97M(2)": [-17.9, -11.3, -6.7], "CCSD(T)": [-17.3, -10.8, -6.3]}, "notes_on_the_results": {"doubts": ["ωB97M-V's energy of NiCp(NO) → NiCp + NO is 108 kJ/mol below CCSD(T)'s 351 (both electronic), so the main value is unsure."]}}, "SiCl4": {"fastest_at_400_°C": "SiCl4 → SiCl3 + Cl", "log10 of a ceiling on the calculated channels' forward rate per second at 200, 300 and 400 °C": {"ωB97M-V": [-33.7, -25.2, -19.3], "PBE0-D3(BJ)": [-31.8, -23.6, -18.0], "r²SCAN-D4": [-31.6, -23.5, -17.9], "ωB97M(2)": [-33.3, -24.9, -19.1], "CCSD(T)": [-32.7, -24.4, -18.6]}}, "H2": {"fastest_at_400_°C": "H2 → 2 H", "log10 of a ceiling on the calculated channels' forward rate per second at 200, 300 and 400 °C": {"ωB97M-V": [-39.8, -31.6, -25.8], "PBE0-D3(BJ)": [-38.0, -30.1, -24.5], "r²SCAN-D4": [-39.4, -31.3, -25.6], "ωB97M(2)": [-39.8, -31.6, -25.8], "CCSD(T)": [-40.2, -31.9, -26.1]}}}}, "simulated_growth": {"about": "Simulated every 25 °C. Growth is the metal's atoms a nm² in the last cycle, and counts from 0.15. It's unlimited, as in chemical vapour deposition, if it's over 30 or if a dose of the precursor by itself still deposits over a quarter as much after 200 to 1,900 s of it, on the shared steps, which lack any traps or routes that this cycle's add. That deposit may then still be changing, by tenfold or more. What one reactant deposits otherwise is named at about that share, and etching is a net loss of the metal. Such rates assume an endless supply of gas. Self-limited growth needn't be saturated, since the cycle may clear the residues that stop a reactant by itself. A window is where growth is self-limited, the metal's share of the deposit is within 9 at.% of the film's, the precursor doesn't go on depositing with its residues, and no foreign solid is named. One is named only if it's favoured at the end of every dose (in unlimited growth, of the precursor's), among the elements and the incomplete set of compounds, nearly all binary, that were calculated. The face also has to hold over one atom a nm² of each of its foreign elements, even if only in whole ligands, so a solid may be favoured within a window too. Of several, the one that gains most for each of its atoms is named, though another may be more stable. Where the cycles swing, and no solid passes that test in all of them, one that passes it in over half of them is named. Wherever growth passed those tests as self-limited, up to five cycles were also run with the precursor's dose 100 times as long, and likewise with that of any co-reactant with Al or Zn. The precursor's part of a deposit is its metal, and that co-reactant's is all the rest. Unless that part was then under 4.5 atoms a nm², or under 7.5 times the usual growth, whole runs followed with the dose 10 and 100 times as long, and one that swings gives its mean. A rise from one length to the next is steep if each usual dose's length adds over 0.15 atoms a nm², and over a quarter of the usual growth. Growth doesn't count as self-limited where that part passes 45 atoms a nm² (80 for the precursor on a metal, with a co-reactant of Si or B, or with one of Al or Zn where the precursor alone deposits under 0.15) with or after a steep rise, even if it then levels off. Where the hundredfold dose gave under 45, but over 13.5 and over 22.5 times the usual growth, a dose 1,000 times as long was run too, which counts only if its own rise is steep. All those runs start from the clean face, which a longer dose can poison sooner, so a rise can be missed. The amounts are given up to 400 °C, and not for the further runs. All four functionals put every checked deposition from a halide, a carbonyl or RuO4 too far uphill, by about half of its enthalpy's mean size, so a lack of growth, or etching, may be false even where they agree.", "doubt": "As the precursor lands, a ligand already lets go of much of its hold on the metal, so its binding includes that, and its first barriers aren't those of the whole molecule. Whether a search finds such a form is partly chance, and can make similar precursors' binding differ by over 2 eV. The precursor's carbon has no sink in the model's main runs, so any that stays shuts the face, and limits the growth by assumption. A lack of deposition by the precursor alone, or a window's upper end, is therefore no sign that it's stable. In the other limit, if its carbon can also become graphite with no barrier, which may be too easy, the precursor alone first goes on depositing at 475 °C in rev-vdW-DF2. Only bare C atoms and chains become graphite, so any other fragments can jam the face, and delay that by over 100 K. In rev-vdW-DF2 at 275 °C more of the metal goes into Ni3Si than into Ni2Si. It counts as the film because the whole deposit is within 9 at.% of its composition. At 125 °C in r²SCAN+rVV10 the cycles don't settle, but swing, and their mean is given. Such swings need the model's uniform layer, and may not be real. In rev-vdW-DF2 at 200 and 250 °C a dose converts or removes nearly all of the main solid in the one layer within reach, so with a deeper reach it might go on. Whether rev-vdW-DF2 has a window rests on which adsorbates are assumed to crowd each other.", "rev-vdW-DF2": {"outcomes": {"50 to 75 °C": "no growth of Ni2Si, with solid SiO2 favoured", "100 to 125 °C": "self-limited growth, with solid SiO2 favoured", "150 to 175 °C": "self-limited growth", "200 °C": "self-limited growth; a dose converts or removes nearly all of the main solid within reach, so the amounts may depend on that assumed depth", "225 °C": "self-limited growth", "250 °C": "self-limited growth; a dose converts or removes nearly all of the main solid within reach, so the amounts may depend on that assumed depth", "275 to 325 °C": "self-limited growth", "350 °C": "self-limited growth, off the film's composition", "375 to 625 °C": "self-limited growth", "650 °C": "etching"}, "°C": [100, 150, 200, 250, 300, 350, 400], "Ni in a cycle": [0.35, 1.7, 2.6, 4.7, 5.3, 5.7, 5.6], "Si in a cycle": [0.14, 0.85, 1.3, 1.7, 1.8, 1.8, 1.9], "Ni from the precursor alone, with no sink for its carbon": [0.015, 0.015, 0, 0, 0, 0, 0], "Ni from the precursor alone, if its residues can form solids, and its carbon graphite, with no barrier": [0.015, 0.015, 0, 0, 0, 0, 0.02], "still_changing_in_the_last_cycle": "50 to 75 °C", "earlier_cycles_that_did_grow_where_the_last_doesn't,_if_ten_or_more": {"75 °C": 32}, "C left in broken ligands by its first dose": [0.98, 4.1, 9.4, 19, 20, 22, 21], "at_75_°C_where_the_cycles_give_no_growth": {"left_on_each_nm2": {"Ni(NO)*": 3.4, "NiCl2*": 2.9, "Ni*": 2.1, "NiCl*": 1.1}, "most_limiting_step": "NO* → NO(g), in the dose and purge of NiCp(NO). Its barrier on the bare face is 2.17 eV. Made ten times faster both ways, it raises the growth a few cycles later from 0.11 to 0.28, the most of 5 tried that pile up no residue. Over the last 20 of 200 more cycles the mean growth is 0.24 with that haste, and 0.11 without."}}, "r²SCAN+rVV10": {"outcomes": {"50 °C": "self-limited growth, off the film's composition, with solid Si3N4 favoured", "75 to 100 °C": "self-limited growth, off the film's composition, with solid SiO2 favoured", "125 to 150 °C": "self-limited growth, with solid SiO2 favoured", "175 to 200 °C": "self-limited growth", "225 to 425 °C": "self-limited growth, off the film's composition", "450 to 475 °C": "self-limited growth", "500 to 525 °C": "self-limited growth; a dose converts or removes nearly all of the main solid within reach, so the amounts may depend on that assumed depth", "550 to 625 °C": "self-limited growth", "650 °C": "etching"}, "°C": [100, 150, 200, 250, 300, 350, 400], "Ni in a cycle": [0.33, 1.1, 2.9, 4.7, 4.9, 5.7, 6.6], "Si in a cycle": [0.026, 0.35, 1.2, 0.75, 1.2, 1.8, 1.8], "Ni from the precursor alone, with no sink for its carbon": [0.0093, 0.027, 0, 0, 0, 0, 0], "Ni from the precursor alone, if its residues can form solids, and its carbon graphite, with no barrier": [0.0093, 0.027, 0, 0, 0, 0, 0.0099], "where_the_layer_swings_from_cycle_to_cycle_so_that_the_last_ones'_mean_is_given": "125 °C", "C left in broken ligands by its first dose": [0.25, 1.7, 10, 19, 20, 20, 20]}, "optB88-vdW": {"outcomes": {"50 °C": "no growth of Ni2Si, with solid Si3N4 favoured", "75 to 125 °C": "self-limited growth, off the film's composition, with solid SiO2 favoured", "150 °C": "self-limited growth, with solid SiO2 favoured", "175 °C": "self-limited growth, with solid SiO2 favoured; a dose converts or removes nearly all of the main solid within reach, so the amounts may depend on that assumed depth", "200 °C": "self-limited growth; a dose converts or removes nearly all of the main solid within reach, so the amounts may depend on that assumed depth", "225 °C": "self-limited growth", "250 to 400 °C": "self-limited growth, off the film's composition", "425 to 550 °C": "self-limited growth", "575 °C": "self-limited growth, off the film's composition", "600 °C": "no growth of Ni2Si", "625 °C": "etching", "650 °C": "etching; a dose converts or removes nearly all of the main solid within reach, so the amounts may depend on that assumed depth"}, "°C": [100, 150, 200, 250, 300, 350, 400], "Ni in a cycle": [0.2, 0.73, 2.2, 4.1, 5.7, 6.0, 6.3], "Si in a cycle": [0.0098, 0.28, 1.1, 1.3, 1.7, 1.9, 1.9], "Ni from the precursor alone, with no sink for its carbon": [0, 0.025, 0, 0, 0, 0, 0], "Ni from the precursor alone, if its residues can form solids, and its carbon graphite, with no barrier": [0, 0.025, 0, 0, 0, 0, 0.017], "still_changing_in_the_last_cycle": "125 °C", "earlier_cycles_that_did_grow_where_the_last_doesn't,_if_ten_or_more": {"50 °C": 14}, "C left in broken ligands by its first dose": [1.8, 4.6, 6.3, 18, 22, 21, 21], "at_50_°C_where_the_cycles_give_no_growth": {"left_on_each_nm2": {"Ni(NO)*": 4.3, "NiCl2*": 3.3, "Ni*": 2.2, "NiCp(NO)*": 0.57}}}, "RPBE": {"outcomes": {"50 to 75 °C": "no growth of Ni2Si, with solid Si3N4 favoured", "100 to 175 °C": "no growth of Ni2Si, with solid SiO2 favoured", "200 to 250 °C": "self-limited growth, off the film's composition, with solid SiO2 favoured", "275 to 650 °C": "self-limited growth, off the film's composition"}, "°C": [100, 150, 200, 250, 300, 350, 400], "Ni in a cycle": [0, 0.009, 0.2, 2.1, 3.4, 3.0, 2.8], "Si in a cycle": [0, 0, 0, 0, 0, 0.014, 0.034], "Ni from the precursor alone, with no sink for its carbon": [0, 0, 0, 0, 0, 0, 0], "Ni from the precursor alone, if its residues can form solids, and its carbon graphite, with no barrier": [0, 0, 0, 0, 0, 0.0056, 0], "C left in broken ligands by its first dose": [1.3, 5.0, 7.8, 10, 11, 11, 11], "at_175_°C_where_the_cycles_give_no_growth": {"left_on_each_nm2": {"Ni(NO)*": 5.3, "Ni*": 3.9, "NO*": 0.084}, "most_limiting_step": "NO* → NO(g), in the dose and purge of NiCp(NO). Its barrier on the bare face is 1.77 eV. Made ten times faster both ways, it raises the growth a few cycles later from 0.031 to 0.18, the most of 5 tried that pile up no residue. Over the last 20 of 200 more cycles the mean growth is 0.17 with that haste, and 0.03 without."}}, "rev-vdW-DF2, if every adsorbate crowds every other": {"50 °C": "no growth of Ni2Si, with solid Si3N4 favoured", "75 °C": "no growth of Ni2Si, with solid SiO2 favoured", "100 to 200 °C": "self-limited growth, off the film's composition, with solid SiO2 favoured", "225 to 525 °C": "self-limited growth, off the film's composition", "550 to 600 °C": "self-limited growth, off the film's composition; the precursor by itself deposits more if its residues can form Ni3C (which is unstable to its elements at 300 °C, and so stands for an impure film)", "625 to 650 °C": "growth; the deposit rises steeply with a longer dose of NiCp(NO), to several layers; the precursor by itself deposits more if its residues can form Ni3C (which is unstable to its elements at 300 °C, and so stands for an impure film)"}, "rev-vdW-DF2, if a metal atom can join or leave the film with one halogen, as at a kink": {"50 to 75 °C": "no growth of Ni2Si, with solid SiO2 favoured", "100 to 125 °C": "self-limited growth, with solid SiO2 favoured", "150 to 175 °C": "self-limited growth", "200 °C": "self-limited growth; a dose converts or removes nearly all of the main solid within reach, so the amounts may depend on that assumed depth", "225 °C": "self-limited growth", "250 °C": "self-limited growth; a dose converts or removes nearly all of the main solid within reach, so the amounts may depend on that assumed depth", "275 to 325 °C": "self-limited growth", "350 °C": "self-limited growth, off the film's composition", "375 to 625 °C": "self-limited growth", "650 °C": "etching"}}, "one_simulated_cycle": {"about": "Cycle 100 of rev-vdW-DF2's simulation at 275 °C, on each nm². Only the largest amounts are given.", "doses": [{"dose": "NiCp(NO)", "gases_given_off_less_taken_up": {"NiCp(NO)(g)": -5.0, "NO(g)": 5.0, "CpH(g)": 3.3, "H2(g)": 0.11}, "left_after_its_purge": {"Ni*": 3.8, "cyclo[CCCHCHCH]*": 3.4, "NiCl*": 0.51, "Cl*": 0.099}, "change_in_solids": {"Ni(s)": 3.5, "Ni3Si(s)": 0.022}}, {"dose": "SiCl4", "gases_given_off_less_taken_up": {"SiCl4(g)": -1.7, "HCl(g)": 0.019, "H2(g)": 0.0081}, "left_after_its_purge": {"cyclo[CCCHCHCH]*": 3.4, "NiCl2*": 3.1, "Cl*": 0.94, "Ni*": 0.52, "NiCl*": 0.26}, "change_in_solids": {"Ni(s)": -3.6, "Ni3Si(s)": -0.79, "Ni31Si12(s)": 0.2, "Ni2Si(s)": 0.038}}, {"dose": "H2", "gases_given_off_less_taken_up": {"HCl(g)": 6.7, "H2(g)": -6.0, "CpH(g)": 1.7, "cyclo[CH2CH2CH2CHCH](g)": 0.025}, "left_after_its_purge": {"Ni*": 2.3, "cyclo[CCCHCHCH]*": 1.6, "NiCl*": 0.44, "Cl*": 0.17}, "change_in_solids": {"Ni3Si(s)": 2.2, "Ni31Si12(s)": -0.18, "Ni(s)": 0.13, "Ni2Si(s)": -0.035}}]}, "simulated_window_up_to_400_°C": {"rev-vdW-DF2": "150 to 325 and 375 to 400 °C", "r²SCAN+rVV10": "175 to 200 °C", "optB88-vdW": "200 to 225 °C", "RPBE": "none", "agreement": "The functionals disagree on whether there is one.", "rev-vdW-DF2, if every adsorbate crowds every other": "none", "rev-vdW-DF2, if a metal atom can join or leave the film with one halogen, as at a kink": "150 to 325 and 375 to 400 °C", "what the precursor's own deposition leaves of each window if its carbon can also become graphite with no barrier": {"rev-vdW-DF2": "150 to 325 and 375 to 400 °C", "r²SCAN+rVV10": "175 to 200 °C", "optB88-vdW": "200 to 225 °C"}, "caveat": "Within rev-vdW-DF2's window, a long dose of the precursor by itself favours solid C. It might go on decomposing on that solid, which the model can't show, so a real window may end far lower.", "solids_within_a_cycle": "At 275 °C rev-vdW-DF2 favours solid C after NiCp(NO), by 0.44 eV an atom; and C after SiCl4, by 0.52 eV an atom. The model keeps such atoms on top, for another dose to remove, so a real film may be less pure, or that solid.", "self-limited growth, without the window's other conditions": {"rev-vdW-DF2": "100 to 400 °C", "r²SCAN+rVV10": "50 to 400 °C", "optB88-vdW": "75 to 400 °C", "RPBE": "200 to 400 °C"}}}